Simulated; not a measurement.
{"formula": "NaGaNb(PO4)3", "space_group": "R3c", "property": "effective masses", "method": {"name": "r²SCAN without spin–orbit coupling or phonons, as the bare bands' conductivity masses, averaged over each edge's carriers at 300 K", "program": "The DFT code and BoltzTraP2 26.3.1"}, "notes": ["A carrier's mass is the harmonic mean over directions.", "The distance to the next band is the least at one k-point, among the states within 0.1 eV of the edge.", "The remaining notes are on the crystal's structure and ground state.", "In a wide-gap oxide of Ti, V, Nb, Ta, Mo or W, the gap in r²SCAN is typically 0 to 15% below the measured edge of absorption, by our tests."], "caution": "Some of these results are doubtful; see the notes after them.", "structure": {"cell": {"a": 8.578, "c": 21.887}, "sites": [["Na", "6a", 0, 0, 0.0019], ["Ga", "6a", 0, 0, 0.1423], ["Nb", "6a", 0, 0, 0.3543], ["P", "18b", 0.0103, 0.293, 0.2451], ["O", "18b", 0.0255, 0.1946, 0.9095], ["O", "18b", 0.0243, 0.2017, 0.1886], ["O", "18b", 0.1551, 0.4726, 0.9701], ["O", "18b", 0.1715, 0.4789, 0.251]], "relaxed_in": "r²SCAN", "starting_structure": "a calculated one from the Materials Project"}, "values": {"electron_mass_mₑ": 5.9, "electron_masses_by_direction_mₑ": {"in the ab plane": 6.0, "along c": 5.7}, "electron_density_of_states_mass_mₑ": 6.5, "effective_density_of_conduction_states_at_300_K_per_cm3": 4.2e+20, "conduction_bottom_at": "Γ", "distance_to_the_next_conduction_band_eV": 0.04, "hole_mass_mₑ": 2.3, "hole_masses_by_direction_mₑ": {"in the ab plane": 1.7, "along c": 5.9}, "hole_density_of_states_mass_mₑ": 2.4, "effective_density_of_valence_states_at_300_K_per_cm3": 9.3e+19, "valence_top_at": "Γ", "distance_to_the_next_valence_band_eV": 0.08}, "ground_state": {"method": "r²SCAN", "program": "dft", "energy_above_hull_meV_per_atom": 3, "magnetic_order": "none"}, "notes_on_the_results": {"on_the_method": {"known_error": "We have no test on bands as narrow as its electrons', whose masses depend strongly on the functional, and whose real carriers often hop as small polarons, while in our tests the holes' masses of nine semiconductors were 13% off HSE06's."}}, "run_times": {"this_property": ["r²SCAN single point with band energies, 5 runs (36 atoms, 3×3×3 k-mesh): from 9 s (bands at 19 k-points) to 2.9 min (bands at 320 k-points) on 16 vCPUs, summing to 6.9 min.", "BoltzTraP2, band interpolation and Boltzmann transport (36 atoms, 10 bands, 188 irreducible k-points): 4 s on 4 vCPUs (Intel Xeon).", "Together these used 1.8 vCPU-hours."]}}